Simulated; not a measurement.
{"formula": "V4O3F5", "space_group": "Cm", "property": "electric field gradients and quadrupole couplings", "method": {"name": "r²SCAN+U (U = 1 eV on V)", "program": "dft", "known_error": "In our tests on 74 crystals, none a known magnet or with a U, 83 quadrupole couplings lay typically 10% from the measured ones, but small ones can be far off, and in four salts with nearly degenerate d orbitals Fe's Mössbauer splittings were mostly 1.6 to 3 times too large."}, "notes": ["The gradients are for atoms at rest. Vzz is the tensor's principal value of largest size. A coupling is the size of eQVzz/h, for the isotope's tabulated quadrupole moment Q (Stone, IAEA, INDC(NDS)-0833, 2021). A site's number counts its element's sites in the structure's order.", "The gradients are those of the magnetic state, whose order, uneven filling of the orbitals or slight distortion can give a site a gradient or an asymmetry that the structure's symmetry forbids. Where it makes a site's atoms differ, the largest is given. An NQR line leaves out the hyperfine field of that order, which would split it.", "The remaining notes are on the crystal's structure and ground state.", "In our tests on five chlorides and bromides, the gap in r²SCAN with a U was up to 1.5 eV too narrow. We have tested no fluoride, whose gap may be several eV too narrow.", "r²SCAN+U can choose the wrong magnetic order, or give one to a crystal that really has none.", "With a U, an order of the d orbitals can distort a crystal far more than it really does."], "caution": "Some of these results are doubtful; see the notes after them.", "values": {"sites": {"V1": {"Vzz_1e21_V_per_m2": 6.24, "asymmetry": 0.62, "Vzz_axis": "along b (towards a neighbouring F)", "isotope": "51V", "quadrupole_coupling_size_MHz": 7.84, "highest_NQR_line_MHz": 1.61}, "V2": {"Vzz_1e21_V_per_m2": -3.96, "asymmetry": 1.0, "isotope": "51V", "quadrupole_coupling_size_MHz": 4.98, "highest_NQR_line_MHz": 0.953}, "V3": {"Vzz_1e21_V_per_m2": 5.6, "asymmetry": 0.32, "Vzz_axis": "along b", "isotope": "51V", "quadrupole_coupling_size_MHz": 7.04, "highest_NQR_line_MHz": 1.49}, "V4": {"Vzz_1e21_V_per_m2": -10.3, "asymmetry": 0.98, "isotope": "51V", "quadrupole_coupling_size_MHz": 12.9, "highest_NQR_line_MHz": 2.48}, "O1": {"Vzz_1e21_V_per_m2": 1.81, "asymmetry": 0.59, "isotope": "17O", "quadrupole_coupling_size_MHz": 1.12, "highest_NQR_line_MHz": 0.318}, "O2": {"Vzz_1e21_V_per_m2": -1.96, "asymmetry": 0.06, "isotope": "17O", "quadrupole_coupling_size_MHz": 1.21, "highest_NQR_line_MHz": 0.363}, "O3": {"Vzz_1e21_V_per_m2": -1.15, "asymmetry": 0.62, "isotope": "17O", "quadrupole_coupling_size_MHz": 0.712, "highest_NQR_line_MHz": 0.2}, "F1": {"Vzz_1e21_V_per_m2": -6.06, "asymmetry": 0.45}, "F2": {"Vzz_1e21_V_per_m2": -8.37, "asymmetry": 0.47}, "F3": {"Vzz_1e21_V_per_m2": -8.29, "asymmetry": 0.53}}}, "structure": {"cell": {"a": 8.885, "b": 6.852, "c": 6.122, "beta": 133.39}, "sites": [["V", "2a", 0, 0, 0], ["V", "2a", 0.0099, 0, 0.5414], ["V", "2a", 0.4678, 0, 0.7304], ["V", "2a", 0.5029, 0, 0.2631], ["O", "2a", 0.1753, 0, 0.4373], ["O", "2a", 0.209, 0, 0.9659], ["O", "2a", 0.7957, 0, 0.5465], ["F", "2a", 0.7871, 0, 0.0548], ["F", "4b", 0.4919, 0.197, 0.0008], ["F", "4b", 0.498, 0.1965, 0.5123]], "relaxed_in": "r²SCAN+U (U = 1 eV on V)", "starting_structure": "a calculated one from the Alexandria database"}, "ground_state": {"method": "r²SCAN+U", "program": "dft", "energy_above_hull_meV_per_atom": 39, "magnetic_order": "ferromagnetic"}, "notes_on_the_results": {"notes": ["By Löwdin's projections, V1's d orbitals hold 3.37 electrons, and dxy + dx²−y² − (dxz + dyz)/2 − dz² is +0.13, with z along the axis of Vzz; V3's d orbitals hold 3.33 electrons, and dxy + dx²−y² − (dxz + dyz)/2 − dz² is +0.15, with z along the axis of Vzz; V4's d orbitals hold 3.28 electrons, and dxy + dx²−y² − (dxz + dyz)/2 − dz² is +0.02, with z along the axis of Vzz. These counts move charge from anions to cations, so they compare only between sites with like neighbours, and to about 0.03 electron. A positive imbalance makes Vzz more positive, but uneven p orbitals, which aren't counted, often outweigh it.", "Where the asymmetry is near 1, Vzz's sign and axis say little.", "The remaining notes are on the crystal's structure and ground state.", "The crystal's relaxation began in space group Imm2 with 12 atoms in the primitive cell, and didn't keep that symmetry.", "The electrons with a U may settle in several states, and this is the lowest that a search found in this cell."]}, "run_times": {"this_property": ["r²SCAN+U single point with electric field gradients (12 atoms, 294 k-points, spin-polarised): 38 s on 16 vCPUs (AMD EPYC).", "r²SCAN+U single point (12 atoms, 294 k-points, spin-polarised): 39 s on 16 vCPUs (AMD EPYC).", "Together these used 21 vCPU-minutes."]}}